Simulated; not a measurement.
{"formula": "CaLaMgGa", "space_group": "F-43m", "property": "plasma frequency and Fermi velocity", "method": {"name": "r²SCAN", "program": "The DFT code and BoltzTraP2 26.3.1", "known_error": "In our tests on 28 metals, its plasma frequencies missed the measured ones by 13% in the median and were mostly too high, most of all in the magnets Fe and FeSn, at 1.7 and 2.6 times the measured."}, "notes": ["BoltzTraP2 interpolated the bands from 1059 irreducible k-points. The sums over the Fermi surface are at 300 K, without spin–orbit coupling. The plasma frequency is Drude's, unscreened. All electrons are taken to have one mean free path λ, which isn't calculated. Correlations that make electrons heavier are left out."], "structure": {"cell": {"a": 7.635}, "sites": [["Ca", "4a", 0, 0, 0], ["La", "4b", 0.5, 0.5, 0.5], ["Mg", "4c", 0.25, 0.25, 0.25], ["Ga", "4d", 0.75, 0.75, 0.75]], "relaxed_in": "r²SCAN", "starting_structure": "a calculated one from the Alexandria database"}, "values": {"plasma_frequency_eV": 2.96, "rms_fermi_velocity_1e5_m_per_s": 4.83, "resistivity_times_mean_free_path_1e-16_ohm_m2": 28.9}, "ground_state": {"method": "r²SCAN", "program": "dft", "energy_above_hull_meV_per_atom": 79, "magnetic_order": "none"}, "notes_on_the_results": {"notes": ["On their own k-mesh, these sums have 0.40 states per eV and atom at the Fermi level."]}, "run_times": {"this_property": ["r²SCAN single point with band energies, 8 runs (4 atoms, 432 k-points): from 8 s (bands at 35 k-points) to 32 s (bands at 320 k-points) on 4 vCPUs (AMD EPYC), summing to 2.8 min.", "r²SCAN single point with band energies (4 atoms, 432 k-points, bands at 1,059 k-points): 12 s on 16 vCPUs (AMD EPYC).", "BoltzTraP2, band interpolation and Boltzmann transport, 5 runs (4 atoms, 3 bands): from 4 s (72 irreducible k-points) to 16 s (1,059 irreducible k-points) on 4 vCPUs (AMD EPYC), summing to 35 s.", "Together these used 17 vCPU-minutes."]}}